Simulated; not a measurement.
{"formula": "TaNbTe4", "space_group": "P1", "property": "relaxed structure and formation energy", "method": {"name": "r²SCAN+rVV10", "program": "dft", "known_error": "On layered crystals in our tests, it missed measured formation enthalpies by 0.08 eV per atom and volumes by 1.9% on average. Its competing phases and elements may have used any of our builds. Put on one zero, their energies agreed within 0.13 meV per atom in nine of ten, but about one magnetic run in fifty ended in another state."}, "notes": ["The values with spin–orbit coupling rest on a further run, with no atom moved. All the others leave it out.", "The hull is built from a list of measured and predicted phases of these elements, in the same method. Most of those were relaxed by a learned potential and then loosely by DFT, which in a few left the potential's cell as it was.", "In our tests the cohesive energies of 22 transition metals missed by 0.4 eV per atom on average, and a compound carries its elements' errors in proportion.", "The states at the Fermi level are averaged over about 0.1 eV.", "A label such as Ta1 counts that element's sites, in the structure's order.", "The formation energy is relative to bcc Ta, bcc Nb and trigonal Te.", "Our list of phases has no other structure of this formula, so none was compared."], "structure": {"cell": {"a": 7.328, "b": 7.638, "c": 9.877, "alpha": 110.62, "beta": 100.69, "gamma": 103.89}, "sites": [["Ta", "1a", 0, 0, 0], ["Ta", "1a", 0.1743, 0.9867, 0.7089], ["Ta", "1a", 0.6735, 0.9867, 0.7088], ["Nb", "1a", 0.3486, 0.9736, 0.4204], ["Nb", "1a", 0.4995, 0.9997, 0.9983], ["Nb", "1a", 0.8484, 0.9736, 0.4205], ["Te", "1a", 0.0229, 0.6892, 0.4034], ["Te", "1a", 0.1314, 0.1971, 0.3284], ["Te", "1a", 0.2164, 0.7772, 0.0901], ["Te", "1a", 0.3241, 0.2835, 0.016], ["Te", "1a", 0.3564, 0.7043, 0.7211], ["Te", "1a", 0.4917, 0.2694, 0.6976], ["Te", "1a", 0.5232, 0.689, 0.4033], ["Te", "1a", 0.6314, 0.1967, 0.3285], ["Te", "1a", 0.7172, 0.7774, 0.0902], ["Te", "1a", 0.8257, 0.2835, 0.0159], ["Te", "1a", 0.8571, 0.7054, 0.7233], ["Te", "1a", 0.9917, 0.2692, 0.6973]], "relaxed_in": "r²SCAN+rVV10", "before_relaxation": {"source": "a calculated one from the Materials Project", "space_group": "P1", "cell": {"a": 7.355, "b": 7.791, "c": 9.919, "alpha": 110.34, "beta": 100.7, "gamma": 103.48}, "sites": [["Ta", "1a", 0, 0, 0], ["Ta", "1a", 0.1739, 0.986, 0.7109], ["Ta", "1a", 0.6735, 0.986, 0.7107], ["Nb", "1a", 0.348, 0.9725, 0.4232], ["Nb", "1a", 0.4996, 0.9998, 0.9986], ["Nb", "1a", 0.8479, 0.9725, 0.4233], ["Te", "1a", 0.0244, 0.691, 0.4051], ["Te", "1a", 0.1291, 0.1907, 0.328], ["Te", "1a", 0.2181, 0.7822, 0.0936], ["Te", "1a", 0.3224, 0.2808, 0.0181], ["Te", "1a", 0.3578, 0.7068, 0.7228], ["Te", "1a", 0.4899, 0.2651, 0.6993], ["Te", "1a", 0.5247, 0.6909, 0.405], ["Te", "1a", 0.6291, 0.1902, 0.3281], ["Te", "1a", 0.7188, 0.7825, 0.0937], ["Te", "1a", 0.8239, 0.2808, 0.0178], ["Te", "1a", 0.8583, 0.7073, 0.7249], ["Te", "1a", 0.9899, 0.2652, 0.6989]]}}, "values": {"formation_energy_eV_per_atom": -0.482, "energy_above_hull_meV_per_atom": 8, "cohesive_energy_eV_per_atom": 4.67, "band_gap_eV": 0.0, "states_at_fermi_level_per_eV_per_atom": 0.36, "unenhanced_sommerfeld_coefficient_mJ_per_K2_per_mol_of_atoms": 0.86, "density_g_per_cm3": 8.15, "volume_Å3_per_atom": 26.64, "magnetic_order": "none", "formation_energy_with_spin_orbit_eV_per_atom": -0.48, "band_gap_with_spin_orbit_eV": 0.0, "states_at_fermi_level_with_spin_orbit_per_eV_per_atom": 0.35, "dimensions_of_bonding": 2, "is_polar": true, "nearest_neighbours_Å": {"Nb–Te": 2.67, "Ta–Te": 2.67}, "neighbours": {"Ta1": "6 Te at 2.67 to 2.90 Å and 2 Ta at 3.34 Å [TaTe₆ octahedron, angles 76 to 110°]", "Ta2 and Ta3": "6 Te at 2.82 to 2.88 Å, 3 Nb at 3.31 to 3.32 Å and 3 Ta at 3.34 to 3.67 Å [TaTe₆ octahedron, angles 77 to 103°]", "Nb1, Nb2 and Nb3": "6 Te at 2.67 to 2.92 Å and 2 Ta at 3.31 to 3.32 Å [NbTe₆ octahedron, angles 75 to 111°]", "Te1, Te2, Te3, Te7 and Te9": "2 Nb at 2.75 to 2.92 Å and 1 Ta at 2.84 to 2.90 Å", "Te4, Te5, Te6, Te10 and Te12": "2 Ta at 2.74 to 2.88 Å and 1 Nb at 2.67 to 2.75 Å", "Te8": "3 Nb (2 at 2.85 and 1 at 2.92 Å)", "Te11": "3 Ta (1 at 2.67, 1 at 2.82 and 1 at 2.83 Å)"}, "shortest_distances_of_other_pairs_Å": {"Nb–Nb": 3.66}, "lowest_mixture_of_other_formulas": [{"formula": "TaNb2Te6", "space_group": "Cm", "share_of_atoms": 0.75, "formation_energy_eV_per_atom": -0.511, "structure_is_by_analogy": true}, {"formula": "TaTe2", "space_group": "C2/m", "share_of_atoms": 0.25, "formation_energy_eV_per_atom": -0.428, "structure_is_from": "the Materials Project"}], "energy_above_that_mixture_meV_per_atom": 8}, "notes_on_the_results": {"notes": ["DFT reaches this structure both by itself and after a learned potential has taken the relaxation's first steps. No distortion of lower symmetry was looked for, except any that an order of spins or orbitals brings, so the crystal may be unstable against one.", "Through its 6 Te, Ta1 shares edges with 2 Ta and 4 Nb. Through their 6 Te, Ta2 and Ta3 each share edges with 3 Ta and 3 Nb. Through their 6 Te, Nb1 and Nb3 each share edges with 3 Ta and 3 Nb. Through its 6 Te, Nb2 shares edges with 4 Ta and 2 Nb.", "The strongest bonds, judged by their lengths, form layers, and the shortest contact between those is Te–Te at 3.63 Å.", "No lower state came from starting with parallel or opposed spins. The first, coarse run had moments, which died in the relaxation."]}, "run_times": {"relaxation_and_ground_state": ["The learned potential PET-MAD, first guess at the structure, which DFT may not use (18 atoms): 14 s on 4 vCPUs (AMD EPYC).", "r²SCAN+rVV10 single point, 6 runs (18 atoms): from 50 s (18 k-points, spin-polarised) to 3.3 min (72 k-points, spin-polarised, light settings) on 4 vCPUs, summing to 10 min.", "r²SCAN+rVV10 single point, 5 runs (light settings): from 11 s (18 atoms, 72 k-points) to 78 s (36 atoms, 48 k-points, spin-polarised) on 16 vCPUs (AMD EPYC), summing to 3.4 min.", "r²SCAN+rVV10 single point, 2 runs (spin-polarised, light settings): 4 s (18 atoms, 72 k-points) and 5 s (36 atoms, 36 k-points) on one H100 GPU.", "r²SCAN+rVV10 relaxation, 3 runs (18 atoms): from 2.2 min to 3.5 min (both of those: 80 k-points, spin-polarised, 11 steps) on 16 vCPUs, summing to 8.4 min.", "r²SCAN+rVV10 relaxation (18 atoms, 36 k-points, 7 steps): 5 s on one H100 GPU.", "r²SCAN+rVV10 single point with band energies (18 atoms, 100 k-points, bands at 292 k-points): 80 s on 16 vCPUs (AMD EPYC).", "r²SCAN+rVV10 single point with density of states (18 atoms, 48 k-points, 384-point k-mesh for the density of states): 31 s on 16 vCPUs (AMD EPYC).", "r²SCAN+rVV10+SOC single point with density of states (18 atoms, 48 k-points, 384-point k-mesh for the density of states): 3.0 min on 16 vCPUs (AMD EPYC).", "Together these used 5.1 vCPU-hours and 14 s of an H100."]}}